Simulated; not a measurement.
{"formula": "Mg5Pt10Si16", "space_group": "F-43m", "property": "Bader charges", "method": {"name": "r²SCAN, with Bader's analysis of the density", "program": "our DFT code", "known_error": "In our tests on over 100 crystals, our DFT code's and VASP's mean charges of an element differed by 0.01 e in the median, and by about 0.3 e at most, in perchlorates, where our DFT code's match a calculation with all the electrons."}, "notes": ["Sites are numbered by element in the order of the structure's list, and are given only where an element's atoms differ by 0.05 e or more.", "A Bader charge is not an oxidation state: in a salt it's usually smaller, and in an alloy it also counts how the atoms share the space.", "Our own script averages the atoms' charges, and gives any maximum of the density on a bond between two like atoms of a non-metal or metalloid to those atoms.", "Electrons between the atoms, as in an electride, count as an atom's unless the density has a maximum there.", "The values leave out spin–orbit coupling."], "structure": {"cell": {"a": 12.607}, "sites": [["Mg", "4a", 0, 0, 0], ["Mg", "16e", 0.3437, 0.3437, 0.3437], ["Pt", "16e", 0.1264, 0.1264, 0.1264], ["Pt", "24f", 0.268, 0, 0], ["Si", "16e", 0.5721, 0.5721, 0.5721], ["Si", "48h", 0.1834, 0.1834, 0.9559]], "relaxed_in": "r²SCAN", "starting_structure": "a measured one from the Crystallography Open Database"}, "values": {"mean_charges_e": {"Mg": 1.63, "Pt": -1.82, "Si": 0.63}, "charges_of_unlike_sites_e": {"Pt1": -2.17, "Pt2": -1.59, "Si1": 1.03, "Si2": 0.5}, "mean_basin_volumes_Å3": {"Mg": 6.1, "Pt": 24.8, "Si": 13.9}}, "ground_state": {"method": "r²SCAN", "program": "our DFT code", "energy_above_hull_meV_per_atom": 0, "magnetic_order": "none"}, "run_times": {"this_property": ["Our DFT code, r²SCAN single point with Bader charges (31 atoms, 6×6×6 k-mesh): 38 s on 16 vCPUs (AMD EPYC)."]}}